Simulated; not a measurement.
{"step": "SiF2(CH3)2* → SiF(CH3)2* + F*", "face": "Mo(110)", "about": "Part of a network of reactions for the thermal atomic layer deposition of Mo on itself. The slab was cut from the crystal at rev-vdW-DF2's lattice (a = 3.149 Å), and is 6.7 Å thick, with its lowest 50% of atoms held. In rev-vdW-DF2's tests of this slab with Cl, CO and an adatom, a finer k-mesh than the energies' moved an energy of adsorption by up to 0.03 eV (1.5%), a wider cell (where the site was the same) by 0.02 eV (0.8%), and more held layers by 0.02 eV (0.9%), where the percentages are of those energies' mean size. ", "method": "Plane-wave PAW DFT in our DFT code. rev-vdW-DF2 made the structures and vibrations, from starts that learned potentials proposed, and r²SCAN+rVV10, optB88-vdW and RPBE are single points on those structures. optB88-vdW is close kin to rev-vdW-DF2, so their agreement shows little, and RPBE has no dispersion, so it binds large fragments too weakly. A star marks what is adsorbed. Each fragment is alone in its cell on a clean face, where a film that grows is crowded and rough. Energies are electronic, with no zero-point energy unless they say so. The slab is Mo64, with its lowest 32 atoms held, in a cell of 1.12 nm² by 25 Å, with a dipole correction. Its k-mesh is 2×2 shifted for structures and 3×3 for energies, which are extrapolated from a Gaussian smearing of 0.2 eV. Each energy had a search for lower electronic states. rev-vdW-DF2's also tested for a magnet, and the other methods have spin only where it found one. Wavenumbers are with the slab held still, so by the reduced mass the stretch of a bond to one of its atoms is too low, by up to about half where that atom is much the lighter. Reactants and products are each at their lowest found, and apart, from runs that aren't among those timed here. For a metal complex that any cycle doses, a whole silane, H2, O2, O3 and N2O, that is only among the forms in which it lands from the gas. Free molecules and solids were relaxed in rev-vdW-DF2 too, in cells and meshes of their own, and each method has one cutoff for them and the slab. Atoms count as bonded within 1.22 times the sum of their covalent radii plus 0.1 Å, and hollows of different stacking aren't told apart.", "search": "The learned potential PET-MAD began 18 scans and 40 guesses with the bonds half made, and refined the lowest, which it also tried at 24 other places. Another learned potential climbed from 32 copies of the lowest tops. DFT tried 2 of the lowest paths, and a lower one may exist. Moves between sites and conformers are taken to be faster than the step. One calculator jumped between all these structures, which is the likely cause of any warning on its trajectory's energy.", "known_errors": ["Against 15 barriers of small molecules on Ru, Rh, Ir and NiAl, derived from measurements (three are those of functionals that match molecular beams, one of them RPBE), the mean absolute error was 0.41 eV (46% of the mean size) in rev-vdW-DF2, 0.50 (55%) in r²SCAN+rVV10, 0.35 (39%) in optB88-vdW and 0.16 (18%) in RPBE. On average rev-vdW-DF2 put the 7 from the gas 0.56 eV (77%) too low, the 5 splittings on the surface 0.29 eV (31%) too low and the 3 recombinations 0.28 eV (22%) too high. In rev-vdW-DF2, 29 differences between them of over 0.2 eV (0.87 on average) were 58% off, and 86% had the right sign. So rev-vdW-DF2 missed our pass mark (0.2 eV and 25%, with differences under 50% off and 85% right in sign). RPBE met it. Trends between faces are barely tested. No measured case had a halogen, a precursor or a large ligand, or was on Mo or a silicide.", "A random 162 steps were searched again on PET-MAD alone, about three times as hard and from another seed. In rev-vdW-DF2 its top was over 0.1 eV lower (about 14% of a typical barrier) in 24, and that much higher in 11. Only 10 of the lower ones were converged saddles that lead to the products, and those were at most 0.5 eV lower.", "As a test of the program alone, VASP made r²SCAN+rVV10 single points on the same structures for 1099 steps of smaller fragments without spin. Its barriers differed from our DFT code's by a mean 0.004 eV (0.6% of their mean size), and by at most 0.03."], "outcome": "The top is a saddle that was converged on DFT's forces, with a negative curvature along its mode. DFT relaxations from its two sides gave the structures before and after it. Those could stop at 0.05 eV/Å, so either may be a shelf and no true minimum.", "top_above_the_reactants_eV": {"rev-vdW-DF2": 0.52, "r²SCAN+rVV10": 0.42, "optB88-vdW": 0.66, "RPBE": 1.03, "range": "0.61 eV, 93% of their mean size (0.24 eV without RPBE)"}, "top_above_the_free_molecule_eV": {"rev-vdW-DF2": 0.07, "r²SCAN+rVV10": -0.16, "optB88-vdW": 0.11, "RPBE": 1.23, "range": "1.39 eV, 354% of their mean size (0.27 eV without RPBE)", "signs": "differ"}, "reaction_energy_eV": {"rev-vdW-DF2": -0.55, "r²SCAN+rVV10": -0.69, "optB88-vdW": -0.46, "RPBE": -0.08, "range": "0.61 eV, 137% of their mean size (0.23 eV without RPBE)", "signs": "agree"}, "rates": {"about": "By transition-state theory, at kT/h over the highest in free energy of the top and the two sides, with no tunnelling, diffusion or count of equivalent paths. Where two fragments meet, a constant is per site, and is to be multiplied by both coverages. The adsorbate's atoms vibrate harmonically on a rigid slab, with imaginary modes and those under 50 cm⁻¹ raised to that, which understates the entropy of what is loosely bound.", "°C": [200, 300, 400], "forward": {"rev-vdW-DF2_zero_point_change_to_the_top_eV": -0.06, "rev-vdW-DF2_prefactor_over_the_top_at_300_°C_per_s": "3.7e+10", "log10_rate_constant_per_s": {"rev-vdW-DF2": [5.8, 6.6, 7.2], "r²SCAN+rVV10": [6.8, 7.4, 7.9], "optB88-vdW": [4.3, 5.3, 6.1], "RPBE": [0.2, 2.0, 3.3], "range": [6.6, 5.4, 4.6], "range_without_RPBE": [2.5, 2.1, 1.8]}}, "backward": {"rev-vdW-DF2_zero_point_change_to_the_top_eV": -0.01, "rev-vdW-DF2_prefactor_over_the_top_at_300_°C_per_s": "9.4e+11", "log10_rate_constant_per_s": {"rev-vdW-DF2": [0.7, 2.6, 4.0], "r²SCAN+rVV10": [0.3, 2.3, 3.7], "optB88-vdW": [0.1, 2.2, 3.6], "RPBE": [0.2, 2.2, 3.6], "range": [0.6, 0.4, 0.4], "range_without_RPBE": [0.6, 0.4, 0.4]}}, "from_the_gas": {"about": "Of an ideal gas that is trapped at every collision, and then either leaves or takes this step, on 15 sites a nm².", "collisions_per_site_and_s_at_10_Pa": [8200.0, 7500.0, 6900.0], "log10_chance_per_collision": {"rev-vdW-DF2": [-5.8, -5.7, -5.5], "r²SCAN+rVV10": [-3.4, -3.6, -3.8], "optB88-vdW": [-6.3, -6.1, -5.9], "RPBE": [-18.2, -15.9, -14.2], "range": [14.8, 12.3, 10.4], "range_without_RPBE": [2.9, 2.5, 2.1]}}}, "in_rev-vdW-DF2": {"apart": {"SiF2(CH3)2*": "F to 1 Mo", "SiF(CH3)2*": "C to 1 Mo; H to 1 Mo; Si to 3 Mo; F to 1 Mo", "F*": "F to 3 Mo"}, "along_the_path": {"before": {"eV_against_the_top_on_the_structures_mesh": -0.47, "parting_Si5–F11_Å": 1.65, "bonded": "F to 1 Mo"}, "top": {"eV_against_the_top_on_the_structures_mesh": 0.0, "parting_Si5–F11_Å": 1.76, "bonded": "C to 1 Mo; H to 1 Mo (×2); Si to 3 Mo; F to 1 Mo"}, "after": {"eV_against_the_top_on_the_structures_mesh": -0.84, "parting_Si5–F11_Å": 3.5, "bonded": "Si to 2 Mo; C to 1 Mo; H to 1 Mo; F to 3 Mo"}}, "at_the_top": {"bonds_to_the_slab_Å": {"C1–Mo(s)": [2.54], "H3–Mo(s)": [2.08], "Si5–Mo(s)": [2.75, 2.97, 3.03], "H8–Mo(s)": [2.1], "F11–Mo(s)": [2.2]}, "own_bonds_Å": {"C1–H3": 1.14, "C1–Si5": 1.94, "Si5–C6": 1.89, "Si5–F10": 1.65, "Si5–F11": 1.76}, "bader_charge_e": -0.58, "bader_charges_e": {"C1": -0.72, "Si5": 2.5, "C6": -0.76, "F10": -0.85, "F11": -0.85}, "work_function_eV": {"clean": 4.84, "with_it": 4.77}, "d_band_centre_of_the_bonded_atoms_when_clean_eV": -0.21, "largest_move_of_a_slab_atom_Å": 0.15, "wavenumbers_cm-1": "84i 59 75 91 137 194 206 219 243 292 306 379 431 446 576 648 691 727 749 771 823 1259 1268 1281 1305 1404 1425 2405 2545 2947 2951 3015 3031", "structure_Å": "C1 0.00 0.00 2.60; H2 -0.78 -0.45 3.24; H3 -0.61 0.44 1.74; H4 0.44 0.88 3.10; Si5 1.43 -1.31 2.52; C6 3.14 -0.57 2.81; H7 3.00 0.32 3.46; H8 3.86 -0.20 2.02; H9 3.72 -1.33 3.36; F10 1.08 -1.80 4.05; F11 1.79 -3.01 2.18; Mo(s) 0.34 -0.48 0.13; Mo(s) 1.16 -2.98 0.08; Mo(s) 3.01 -0.39 0.10"}}, "notes": ["SiF2(CH3)2* is taken as it lands from the gas, with no full bond from its Si to the slab. A form with one may be much lower, and may be the one in which it lands on another face.", "In RPBE the reactant lies above the free molecule at this structure, so that method's rates here mean little."], "run_times": ["a search for a fragment's poses with the learned potential PET-MAD (75 atoms): 433 s on 16 vCPUs (Intel Xeon).", "a search for a step's saddles with the learned potential PET-MAD (75 atoms): 2,030 s on 16 vCPUs (Intel Xeon).", "rev-vdW-DF2 search for a saddle and its ends in our DFT code, with the learned potential PET-MAD choosing the steps (75 atoms): 1,140 s on 16 vCPUs (AMD EPYC).", "rev-vdW-DF2 relaxation of a slab in our DFT code (64 atoms): 29 s on 16 vCPUs (AMD EPYC).", "rev-vdW-DF2 single point on a slab in our DFT code, with a search for lower electronic states, 3 runs (64 to 75 atoms): 20 to 282 s each on 16 vCPUs (AMD EPYC).", "r²SCAN+rVV10 single point on a slab in our DFT code, with a search for lower electronic states, 2 runs (64 to 75 atoms): 165 to 166 s each on 16 vCPUs (AMD EPYC).", "optB88-vdW single point on a slab in our DFT code, with a search for lower electronic states, 2 runs (64 to 75 atoms): 41 to 215 s each on 16 vCPUs (AMD EPYC, Intel Xeon).", "RPBE single point on a slab in our DFT code, with a search for lower electronic states, 2 runs (64 to 75 atoms): 45 to 108 s each on 16 vCPUs (AMD EPYC, Intel Xeon).", "searches for saddles and their ends with a learned potential, and not DFT (75 atoms): 55 s on one shared H100.", "rev-vdW-DF2 force constants of an adsorbate by finite differences in our DFT code, 2 runs (75 atoms): 714 to 934 s each on 16 vCPUs (AMD EPYC, Intel Xeon)."]}